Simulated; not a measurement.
{"subject": "Diffusion of one Sn adatom on Ta(100)", "series": ["Adatoms on Ta(100), in which the adatom changes", "Sn adatoms on metals' bcc (100) faces, in which the substrate's metal changes"], "substrate": "The cell has Ta₉₆ and one adatom, in 13.18 × 13.18 Å at 90°, and is 23.7 Å high. It was cut from the bcc crystal (a = 3.294 Å in r²SCAN+rVV10), and its lowest 32 atoms are held. The clean slab was relaxed in each semilocal method, also from one random shake, which found nothing lower by over 0.02 eV. No other reconstruction was tried, whatever the real face does.", "method": {"r²SCAN+rVV10": "Plane-wave PAW in the DFT code, with a cutoff of 450 eV (the middle of a smooth one), 3 × 3 k-points centred on Γ, Gaussian smearing of 0.15 eV extrapolated to zero, and a dipole correction. Sites and saddles were run without spin, unless a test of each found a lower magnetic state. Each site and saddle is converged to 0.03 eV/Å on DFT's own forces, and each saddle's DFT curvature along its path is negative or nearly zero, unless a doubt says otherwise. Forces had an SCF tolerance of 1e-6 eV an atom, which is looser than the default. Each energy had the default, and the program's search for lower electronic states.", "PBEsol": "Converged in the same way at its own lattice constant (-0.4%), with a cutoff of 420 eV. Its points began at r²SCAN+rVV10's, and it had no search of its own for other sites or paths.", "RPBE": "Converged in the same way at its own lattice constant (+1.4%), with a cutoff of 420 eV. Its points began at r²SCAN+rVV10's, and it had no search of its own for other sites or paths.", "search": "The learned potential PET-MAD-S v1.6.0, corrected to this case's 19 r²SCAN+rVV10 points, proposed the structures. From 5 unlike places it found 1 site and traced 1 path between sites, and 2 exchanges with one surface atom, of which DFT followed the lowest if it came within about 0.6 eV of the hops. Every energy here is DFT's, but which sites a saddle joins, and the stability of each point in other directions, rest on that corrected potential.", "left_out": "The energies have no zero-point or thermal part, and no spin–orbit coupling. The cell is neutral, and the surface has no defects but those named."}, "known_errors": ["Against 87 measured barriers on flat faces, mostly of metals, r²SCAN+rVV10's median error is 26% (0.08 eV), more often too high than too low, which misses our mark of 20%. Between cases that share an adatom or a substrate and differ by over 0.1 eV, it has the right order in 169 of 186 pairs, with a mean error of 47% of the mean difference. The measurements have errors too, and those of different laboratories sometimes differ severalfold. On the 67 that all three have, the median errors are 25% in r²SCAN+rVV10, 26% in PBEsol and 19% in RPBE.", "Against 26 measured adsorption energies of metal atoms, nearly all on metals, r²SCAN+rVV10's median error is 26% (0.53 eV; always guessing the measured median gives 15%), and it binds too strongly in 21. That misses our mark of 10%.", "A harder search from other starts, begun on another potential, was made for 24 random cases of this sort. It changed none of 31 barriers by over 0.03 eV, and 2 more had a value in only one of the searches. Rearranged structures are only met by chance, and it met one over 0.1 eV below the usual search's lowest in 1 of those cases. In one its lowest site was 1.6 eV (20%) higher.", "In 15 random cases on flat metals, two more layers with a finer k-mesh and more vacuum changed barriers by a mean of 0.01 eV (2% of their mean size) and at most 0.03 eV, and adsorption energies by a mean of 0.04 eV (1% or less of their mean size) and at most 0.14 eV. In 1 case the larger cell gave no barrier. In one more the two cells' lowest sites were unlike structures, 2.8 eV apart.", "In 11 random cases on flat metals, a wider cell changed barriers by a mean of 0.01 eV (3% of their mean size) and at most 0.07 eV, and adsorption energies by a mean of 0.04 eV (1% of their mean size) and at most 0.11 eV. In one more the two cells' lowest sites were unlike structures, 1.1 eV apart."], "meanings": "An adsorption energy is from the clean slab and the free atom, and is negative where the atom binds. A barrier for hopping is the highest saddle on the lowest route that was found from the adatom's lowest site to a copy of it, less that site's energy. A structure counts as rearranged, and not as a site, if an atom of the slab has left its place, or if the adatom lies over 2 Å below where it would touch the slab from above (by covalent radii). In an exchange the adatom takes a surface atom's place, and that atom becomes the adatom. Its barrier also counts from the lowest site.", "energies_eV": {"barrier for hopping, in the easiest direction": {"r²SCAN+rVV10": 1.751, "PBEsol": 1.658, "RPBE": 1.481}, "barrier for exchange with a surface atom": {"r²SCAN+rVV10": 2.257, "PBEsol": 2.104, "RPBE": 2.025}, "adsorption energy": {"r²SCAN+rVV10": -5.389, "PBEsol": -5.344, "RPBE": -4.417}, "energy after an exchange, from the adatom's lowest site": {"r²SCAN+rVV10": 2.046}}, "agreement_between_methods": ["The barrier for hopping spans 0.270 eV among these 3 methods, or 17% of their mean size.", "The adsorption energy spans 0.972 eV among these 3 methods, or 19% of their mean size.", "Of the easiest hop and exchange, the easiest hop is lower in r²SCAN+rVV10, PBEsol and RPBE.", "They agree on the sign of each energy that more than one of them gives."], "rates_per_second": {"about": "At 25, 100, 250 and 400 °C, for crossing one copy of that saddle from the site that its barrier counts from, by transition-state theory with no tunnelling or recrossing. Every method takes r²SCAN+rVV10's prefactors, which treat the adatom alone, on a held slab, as a quantum harmonic oscillator. The prefactors haven't been checked against measurements, and an error of 0.1 eV in a barrier changes a rate 49-fold at 25 °C and 5.6-fold at 400 °C.", "hopping, in the easiest direction": {"prefactor": "3.8e12, 3.8e12, 3.7e12, 3.7e12 (from vibrations of 3.7, 3.7 and 4.1 THz at the site, and 3.7 and 4.0 THz across the saddle)", "r²SCAN+rVV10": "9.5e-18, 8.4e-12, 5.1e-5, 2.9e-1", "PBEsol": "3.6e-16, 1.5e-10, 4.0e-4, 1.4e0", "RPBE": "3.5e-13, 3.7e-8, 2.0e-2, 3.0e1", "fastest_over_slowest": "3.7e4, 4.4e3, 4.0e2, 1.1e2"}, "exchange with a surface atom": {"prefactor": "3.8e12, 3.8e12, 3.7e12, 3.7e12 (assumed to be that for hopping in the easiest direction, so these rates may be tenfold off or more)", "r²SCAN+rVV10": "2.7e-26, 1.2e-18, 6.7e-10, 4.7e-5", "PBEsol": "1.0e-23, 1.4e-16, 2.0e-8, 6.6e-4", "RPBE": "2.2e-22, 1.7e-15, 1.2e-7, 2.6e-3", "fastest_over_slowest": "8.3e3, 1.4e3, 1.7e2, 55"}}, "routes_in_r²SCAN+rVV10": {"barrier for hopping, in the easiest direction": "Routes of this height span the whole plane. On the corrected potential one of them has 1 move, of 3.3 Å, and advances by (3.3, 0.0) Å.", "barrier for exchange with a surface atom": "On the corrected potential the Ta atom that is pushed out ends 4.6 Å from where the adatom was."}, "sites_and_saddles_in_r²SCAN+rVV10": {"lowest site": {"place": "a fourfold hollow", "nearest_neighbours_A": "4 Ta at 2.86, 1 Ta at 3.09", "height_over_the_clean_slab's_outermost_atom_A": 1.66, "most_displaced_atom_of_the_slab": "Ta, by 0.11 Å", "adatom's_Bader_charge_e": -0.84, "adatom's_Hirshfeld_moment_muB": 0.0, "change_in_the_work_function_eV": 0.13, "atoms_around_the_adatom_A": "Sn 0.00 0.00 0.00; Ta 1.69 1.69 -1.57; Ta -1.69 1.69 -1.57; Ta -1.69 -1.69 -1.57; Ta 1.69 -1.69 -1.57; Ta 0.00 0.00 -3.09"}, "saddle of the hop": {"energy_over_the_lowest_site_eV": 1.751, "place": "a bridge", "nearest_neighbours_A": "2 Ta at 2.74", "height_over_the_clean_slab's_outermost_atom_A": 1.95, "most_displaced_atom_of_the_slab": "Ta, by 0.33 Å", "adatom's_Bader_charge_e": -0.43, "adatom's_Hirshfeld_moment_muB": 0.0, "change_in_the_work_function_eV": 0.07, "adatom's_rough_share_of_the_motion_along_the_path": 0.94, "atoms_around_the_adatom_A": "Sn 0.00 0.00 0.00; Ta 0.00 1.97 -1.90; Ta 0.00 -1.97 -1.90; Ta -1.59 0.00 -3.28; Ta 1.59 0.00 -3.28; Ta -3.24 1.70 -1.94; Ta -3.24 -1.70 -1.94; Ta 3.25 1.70 -1.94; Ta 3.25 -1.70 -1.94"}, "saddle of the exchange": {"energy_over_the_lowest_site_eV": 2.257, "nearest_neighbours_A": "1 Ta at 2.83, 1 Ta at 2.86, 2 Ta at 2.91", "height_over_the_clean_slab's_outermost_atom_A": 1.13, "most_displaced_atom_of_the_slab": "Ta, by 1.91 Å, with its neighbours 1 Ta at 2.64, 1 Ta at 2.65, 1 Ta at 2.69, 1 Sn at 2.86, 1 Ta at 2.97 Å", "adatom's_Bader_charge_e": -0.69, "adatom's_Hirshfeld_moment_muB": 0.0, "change_in_the_work_function_eV": 0.07, "adatom's_rough_share_of_the_motion_along_the_path": 0.56, "atoms_around_the_adatom_A": "Sn 0.00 0.00 0.00; Ta 0.80 0.80 -2.59; Ta -2.02 -2.02 -0.11; Ta -0.91 2.56 -1.07; Ta 2.56 -0.91 -1.07; Ta -2.43 0.67 -2.42; Ta 0.67 -2.43 -2.41; Ta 2.38 2.37 -1.14"}, "end of the exchange": {"energy_over_the_lowest_site_eV": 2.046, "nearest_neighbours_A": "1 Ta at 2.77, 1 Ta at 2.78, 2 Ta at 2.98, 2 Ta at 3.13, 1 Ta at 3.26", "height_over_the_clean_slab's_outermost_atom_A": 0.44, "most_displaced_atom_of_the_slab": "Ta, by 2.62 Å, with its neighbours 2 Ta at 2.66, 1 Ta at 2.73, 1 Ta at 2.76, 1 Sn at 2.77 Å", "place": "in the place of the atom that it pushed out", "adatom's_Bader_charge_e": -0.61, "adatom's_Hirshfeld_moment_muB": 0.0, "change_in_the_work_function_eV": -0.09, "atoms_around_the_adatom_A": "Sn 0.00 0.00 0.00; Ta -1.85 -1.85 0.91; Ta 1.44 1.44 -1.90; Ta -1.92 1.37 -1.83; Ta 1.37 -1.92 -1.83; Ta 3.08 -0.26 -0.44; Ta -0.26 3.08 -0.44; Ta -1.90 -1.90 -1.86; Ta -0.25 -0.25 -3.50; Ta -3.75 -0.41 -0.28; Ta -0.41 -3.75 -0.28"}}, "clean_surface": {"work_function_eV": {"r²SCAN+rVV10": 3.9, "PBEsol": 3.87, "RPBE": 3.62}, "top_layer's_d_band_centre_from_the_Fermi_level_eV": {"r²SCAN+rVV10": {"Ta": 0.92}}}, "free_atom": {"moment_muB": {"r²SCAN+rVV10": 2.0, "PBEsol": 2.0, "RPBE": 2.0}, "has_fractional_occupations_in": ["PBEsol"]}, "run_times": ["r²SCAN+rVV10 relaxation of a bulk metal in the DFT code (1 atoms): 12 s on 8 vCPUs (AMD EPYC).", "r²SCAN+rVV10 relaxation of a clean slab (96 atoms): 1,426 s on 16 vCPUs (AMD EPYC).", "search for sites and paths on the learned potential PET-MAD-S v1.6.0 (97 atoms): 120 s on 8 vCPUs (Intel Xeon).", "r²SCAN+rVV10 single points that steer the search in the DFT code, 2 runs (97 atoms): 22 to 27 s each on one H100.", "search for sites and paths on the learned potential PET-MAD-S v1.6.0, corrected to the DFT points so far, 2 runs (97 atoms): 176 to 219 s each on 8 vCPUs (Intel Xeon).", "r²SCAN+rVV10 points that settle a minimum, and its search for lower states, in the DFT code, 2 runs (97 atoms): 65 to 76 s each on one H100.", "r²SCAN+rVV10 points that settle a saddle, and its search for lower states, in the DFT code, 2 runs (97 atoms): 80 to 194 s each on one H100.", "r²SCAN+rVV10 single point of a clean slab, with the search for lower states, in the DFT code (96 atoms): 3,203 s on 16 vCPUs (AMD EPYC).", "r²SCAN+rVV10 states of a free atom in the DFT code (1 atoms): 148 s on 8 vCPUs (AMD EPYC).", "r²SCAN+rVV10 single points for the adatom's vibrations in the DFT code, 2 runs (97 atoms): 32 to 46 s each on one H100.", "PBEsol relaxation of a bulk metal in the DFT code (1 atoms): 8 s on 8 vCPUs (AMD EPYC).", "PBEsol relaxation of a clean slab, 2 runs (96 atoms): 50 to 502 s each on 16 vCPUs (AMD EPYC).", "PBEsol single point of a clean slab, with the search for lower states, in the DFT code (96 atoms): 601 s on 16 vCPUs (AMD EPYC).", "PBEsol states of a free atom in the DFT code (1 atoms): 70 s on 8 vCPUs (AMD EPYC).", "PBEsol points that settle a minimum, and its search for lower states, in the DFT code (97 atoms): 37 s on one H100.", "PBEsol points that settle a saddle, and its search for lower states, in the DFT code, 2 runs (97 atoms): 46 to 52 s each on one H100.", "RPBE relaxation of a bulk metal in the DFT code (1 atoms): 9 s on 8 vCPUs (AMD EPYC).", "RPBE relaxation of a clean slab, 2 runs (96 atoms): 108 to 612 s each on 16 vCPUs (AMD EPYC, Intel Xeon).", "RPBE single point of a clean slab, with the search for lower states, in the DFT code (96 atoms): 774 s on 16 vCPUs (Intel Xeon).", "RPBE states of a free atom in the DFT code (1 atoms): 39 s on 8 vCPUs (AMD EPYC).", "RPBE points that settle a minimum, and its search for lower states, in the DFT code (97 atoms): 36 s on one H100.", "RPBE points that settle a saddle, and its search for lower states, in the DFT code, 2 runs (97 atoms): 52 to 56 s each on one H100."]}